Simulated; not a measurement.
{"formula": "Sc8FeAl2", "space_group": "C2/m", "property": "orbital make-up of the electronic states", "method": {"name": "r²SCAN, with Löwdin's projections of the states", "program": "our DFT code", "known_error": "In our tests on 61 crystals, our DFT code and VASP agreed within 0.05 eV on a centre and 1 point on a share nine times in ten, but another choice of orbitals often changes a share by 10 to 60% of itself, and typically moves a centre by 0.1 eV, or by 0.3 for an early metal's d and 0.7 for a metal's p."}, "notes": ["Our DFT code projects the states on free atoms' orbitals, made orthogonal by Löwdin's method, and our own script averages over energy, so counts and shares are approximate.", "A shell's centre is the mean energy of the middle 80% of its filled states, over all its element's atoms, and its marks are the means around their 10% and 90% points. Its count includes its share of the bonds, so a formally empty shell has one too.", "Energies are from the Fermi level, and states are counted down to −12 eV, or −17 for Sc 3d and Al 3p. A shell may have gaps between its marks, so its centre is a mean and needn't be a level. Weight in a distant band can pull a mark far out, and the centre too.", "Densities of states are of both spins, and are converged to about 5%, except beside narrow peaks and in dips. Those at the Fermi level are averaged over about 0.1 eV, so beside a steep edge they take in its tail.", "The rest of the states lies in shells that aren't named, such as most elements' outer s, or in no orbital, as between the atoms. Most metals' empty p shells aren't projected on, so their neighbours' counts and shares take in part of that weight.", "The d shell of Sc is wide enough to take in part of the neighbours' states, so its weight in the filled states and at the Fermi level can be too high.", "The remaining notes are on the crystal's structure and ground state.", "r²SCAN puts the magnetic metals Cr, Fe and Co too low in energy beside many of their compounds, so one that has been made can seem unstable, most of all where that element is among its competing phases.", "r²SCAN can give a metal moments that are too large, or that the real one lacks, and can choose the wrong order."], "caution": "The crystal's structure or ground state is in some doubt; see the notes after the results.", "values": {"filled_shells": {"Sc 3d": {"electrons_per_atom": 1.9, "centre_eV": -1.13, "lower_mark_eV": -2.9, "upper_mark_eV": -0.2}, "Fe 3d": {"electrons_per_atom": 7.0, "centre_eV": -1.51, "lower_mark_eV": -2.5, "upper_mark_eV": -0.5}, "Al 3p": {"electrons_per_atom": 2.8, "centre_eV": -1.97, "lower_mark_eV": -3.6, "upper_mark_eV": -0.6}}, "states_at_the_fermi_level_per_eV_per_atom": 0.72, "mean_states_per_eV_per_atom_in_ranges_from_the_fermi_level": {"−1.5 to 0 eV": 1.06, "−0.3 to 0 eV": 0.93, "0 to 0.3 eV": 0.81, "0 to 1.5 eV": 1.13}, "shares_at_the_fermi_level_percent": {"Sc 3d": 76, "Al 3p": 6, "Fe 3d": 5, "the rest": 13}, "states_at_the_fermi_level_per_eV_per_atom_of_its_element": {"Sc 3d": 0.75, "Fe 3d": 0.36, "Al 3p": 0.25}}, "structure": {"cell": {"a": 16.169, "b": 4.725, "c": 6.207, "beta": 96.48}, "sites": [["Sc", "4i", 0.0895, 0, 0.3913], ["Sc", "4i", 0.1597, 0, 0.9159], ["Sc", "4i", 0.2849, 0, 0.373], ["Sc", "4i", 0.4717, 0, 0.2208], ["Fe", "2a", 0, 0, 0], ["Al", "4i", 0.3406, 0, 0.8296]], "relaxed_in": "r²SCAN", "starting_structure": "a calculated one from the Alexandria database"}, "ground_state": {"method": "r²SCAN", "program": "our DFT code", "energy_above_hull_meV_per_atom": 84, "magnetic_order": "ferrimagnetic", "kind_of_order_is_decided_in_this_method": false}, "notes_on_the_results": {"notes": ["Within 1.5 eV of the Fermi level the density of states, per eV and atom and averaged over about 0.1 eV, is highest (1.43) at −0.70 eV. It stays above half of that from −2.08 to +0.03 eV, which reaches beyond those 1.5 eV. Within 1.5 eV of the Fermi level it is lowest (0.70) at +0.05 eV.", "The remaining notes are on the crystal's structure and ground state.", "The magnetic order is undecided, since the lowest states are too close to rank with confidence."]}, "run_times": {"this_property": ["Our DFT code, r²SCAN single point with density of states (11 atoms, 384 k-points, 2,475-point k-mesh for the density of states, spin-polarised): 3.8 min on 16 vCPUs (Intel Xeon)."]}}